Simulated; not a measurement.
{"formula": "Rb2MgPd2O6", "space_group": "C2/m", "property": "electric field gradients and quadrupole couplings", "method": {"name": "r²SCAN", "program": "dft", "known_error": "In our tests on 74 crystals, 83 quadrupole couplings of various elements lay typically 10% from the measured ones, and within 25% four times in five, though small ones can be far off."}, "notes": ["The gradients are for atoms at rest. Vzz is the tensor's principal value of largest size. A coupling is the size of eQVzz/h, for the isotope's tabulated quadrupole moment Q (Stone, IAEA, INDC(NDS)-0833, 2021). A site's number counts its element's sites in the structure's order.", "The remaining notes are on the crystal's structure and ground state.", "In our tests on compounds of Rh, Ir, Pd, Pt or Au with oxygen or a halogen, the gap in r²SCAN was typically 30 to 50% narrower than HSE06's, which may itself be too wide."], "structure": {"cell": {"a": 5.329, "b": 9.281, "c": 6.619, "beta": 105.17}, "sites": [["Rb", "4g", 0, 0.1658, 0], ["Mg", "2c", 0, 0, 0.5], ["Pd", "4h", 0, 0.3339, 0.5], ["O", "4i", 0.291, 0, 0.3391], ["O", "8j", 0.2221, 0.1712, 0.6591]], "relaxed_in": "r²SCAN", "starting_structure": "a guess, made by putting other elements into another crystal's structure, and relaxing or resizing it with learned potentials"}, "values": {"sites": {"Rb": {"Vzz_1e21_V_per_m2": -12.7, "asymmetry": 0.02, "isotope": "87Rb", "quadrupole_coupling_size_MHz": 41.1, "highest_NQR_line_MHz": 20.5}, "Mg": {"Vzz_1e21_V_per_m2": 1.4, "asymmetry": 0.1, "Vzz_axis": "at 61° to its shortest bond (to O)", "isotope": "25Mg", "quadrupole_coupling_size_MHz": 6.76, "highest_NQR_line_MHz": 2.02}, "Pd": {"Vzz_1e21_V_per_m2": null}, "O1": {"Vzz_1e21_V_per_m2": -12.4, "asymmetry": 0.43, "isotope": "17O", "quadrupole_coupling_size_MHz": 7.7, "highest_NQR_line_MHz": 2.23}, "O2": {"Vzz_1e21_V_per_m2": -12.9, "asymmetry": 0.42, "isotope": "17O", "quadrupole_coupling_size_MHz": 7.98, "highest_NQR_line_MHz": 2.32}}}, "ground_state": {"method": "r²SCAN", "program": "dft", "energy_above_hull_meV_per_atom": 0, "magnetic_order": "none"}, "notes_on_the_results": {"notes": ["In 10²¹ V/m², Vzz comes out as −1.77 (asymmetry 0.11) at Pd. That isn't given as a value, since it's what is left of large parts that cancel, on which our codes have disagreed."]}, "run_times": {"this_property": ["r²SCAN single point with electric field gradients (11 atoms, 245 k-points): 24 s on 4 vCPUs (Intel Xeon)."]}}